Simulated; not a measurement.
{"material": "amorphous SiO₂/largely crystalline HfO₂ with an oxide layer of 75% P and 25% Pr", "family": "dipole layers between amorphous silica and largely crystalline hafnia", "design": {"dopant": "P", "codopant": "Pr", "share": 25}, "added_cations_1e14_per_cm2": {"P": 5.44, "Pr": 1.81}, "method": "Learned potentials made this structure. NEP89 quenched the two films, and PET-MAD relaxed them, and then, with every mass set to 25 u, melted the middle of the stack at 5000 K, held it at 3200 K for 4.5 ps, cooled it to 1400 K in 9 ps and then to 100 K, and relaxed it. r²SCAN in our DFT code at 500 eV (PAW, Γ point, dipole correction) then relaxed it for up to 12 steps, towards 0.12 eV/Å. Atoms tagged 0 stayed where the potentials put them, and those tagged 2 moved as one body. The undoped stacks' and crystalline oxides' values were calculated beforehand in our DFT code, with the same PAW files. A threshold shift is the vacuum step of a blank, which is the same stack with a layer of HfO₂, less this stack's. The learned potential is poor for open 4f shells, so it melted La in place of Pr, and only the DFT relaxation tells the two apart. There Pr is trivalent, with its 4f electrons held in the core, so their levels are left out of the gap. In trials with P alone, no chain of bonds joined the silica to the hafnia in 3 of 16 cells. The shift of such a cell is that of two separate faces with the oxide between them, and not of a bonded gate stack.", "check_against_measurements": "This method missed its check: for six elements, differences between mean shifts were 0.32 V off, where 0.25 was allowed and predicting no change gives 0.44. That supports a large change's direction, and not its size. The other quantities are unchecked. No measured shift was compared for P. No measured shift was compared for Pr.", "limits": "There is no silicon channel, gate metal or fixed charge, and the layer was put at the interface by hand. The potentials have no explicit long-range electrostatics. PET-MAD's energies favour large dipoles more than r²SCAN's do, so it probably exaggerates differences between layers. The slab's free faces can set its gap. The melt's height is fixed by an assumed volume for each oxide, which the added thickness mostly repeats.", "note": "This is one small glass. Its step scatters from glass to glass by 0.6 to 1.2 V, depending on the layer, so only the mean of many is a prediction. A state's shares are as our DFT code divides it among the atoms, and another division would give other shares.", "caution": "Some of these results are doubtful; see the notes after them.", "zero_of_the_shifts": "The blank only adds HfO₂ to HfO₂, which should shift nothing, yet its vacuum step lies 0.26 ± 0.05 V from that of the stack with no layer, for an unknown cause. So the zero of these shifts is unsure by about that much, and those from the blank were mostly more negative than the measured ones.", "threshold_shift_of_all_cells_V": {"mean": -0.481, "standard_error": 0.098, "cells": 127, "mean_from_the_stack_with_no_layer": -0.208}, "r2SCAN": {"vacuum_step_hafnia_less_silica_eV": -0.865, "slab_gap_eV": 4.128, "highest_filled_state_shares": {"Si": 0.0, "O": 0.97, "Hf": 0.01, "Pr": 0.01, "P": 0.02}, "lowest_empty_state_shares": {"Si": 0.0, "O": 0.4, "Hf": 0.6, "Pr": 0.0, "P": 0.0}, "threshold_shift_V": -0.615, "largest_force_left_eV_per_angstrom": 0.193, "dopants": {"P": {"effective_coordination_number": 3.88, "oxygen_bond_angstrom": 1.536, "share_of_its_oxygens_on_Si": 0.23, "share_of_its_oxygens_on_Hf": 0.27}, "Pr": {"effective_coordination_number": 4.87, "oxygen_bond_angstrom": 2.375, "share_of_its_oxygens_on_Si": 0.2, "share_of_its_oxygens_on_Hf": 0.1}}, "Si_O_Si_bridges": 45, "oxygens_on_one_Si": 6, "O_O_bonds": 0}, "structure_from_the_learned_potentials": {"cell_angstrom": [10.5, 10.5, 30.0], "elements": "Si O Si O O O O O O Si O O Si O O O Si O O O Si O O O Si O O O O O Si O Si Si Si Si Si Si O O O O O Si Si O O O Si O O Si O Si Si O O Si O Si O O O O Si O O O O O Si O O Hf O O O O O O O O Hf Hf O Hf O O Hf O O O O O O O O O Hf Hf Hf Hf Hf Hf Hf O Hf O O O O O Hf Hf Hf Hf O O O Hf O O O Hf O O O Hf O O O O O Hf Hf O O O O Hf O Hf O O O O O O Pr O O P O O P O O P O O P P Pr O O O P O O O", "tags": "00101001100001000111111100000101000011100011011011010110011001000110111021122122111211212121211222121211122111121121221122221122221212211212122111111111111111111111111111", "positions_angstrom": [[4.132, 8.754, 5.851], [2.688, 8.373, 5.15], [10.267, 9.461, 12.049], [7.721, 10.191, 6.213], [9.186, 8.233, 11.972], [3.812, 10.216, 6.459], [1.936, 1.716, 5.97], [3.95, 2.816, 10.127], [3.425, 9.681, 12.47], [5.612, 3.394, 6.563], [0.353, 2.418, 8.06], [10.269, 0.332, 6.566], [8.254, 7.881, 8.387], [9.238, 2.716, 10.26], [8.756, 3.938, 7.822], [3.432, 5.638, 8.27], [9.342, 2.672, 8.653], [1.772, 1.738, 10.833], [2.209, 6.407, 12.411], [6.327, 2.184, 10.537], [2.799, 9.242, 10.989], [5.944, 4.73, 10.217], [7.892, 1.741, 12.459], [1.459, 6.077, 9.818], [0.407, 1.832, 6.521], [3.043, 1.366, 8.239], [9.001, 9.326, 8.37], [4.945, 4.82, 6.14], [0.233, 7.231, 5.471], [1.192, 9.117, 11.259], [9.237, 6.753, 5.909], [3.167, 7.954, 9.996], [8.638, 3.799, 6.195], [2.546, 6.866, 8.894], [3.883, 5.871, 6.715], [1.753, 7.31, 5.997], [1.139, 5.665, 11.331], [6.388, 2.178, 12.166], [3.45, 10.474, 10.163], [9.83, 2.774, 5.694], [2.514, 5.866, 5.819], [5.71, 3.415, 8.167], [10.351, 2.325, 12.55], [1.351, 2.633, 12.115], [7.04, 8.724, 5.993], [6.148, 3.76, 12.673], [10.438, 9.801, 13.585], [8.46, 1.379, 8.175], [5.45, 3.275, 9.715], [9.612, 0.195, 11.172], [4.424, 7.41, 6.739], [8.708, 6.849, 11.325], [5.634, 8.903, 5.189], [6.132, 5.144, 11.746], [9.232, 1.705, 11.563], [9.16, 6.843, 7.532], [8.917, 5.226, 5.482], [3.042, 1.492, 9.832], [8.15, 7.2, 9.839], [3.354, 1.25, 6.671], [6.888, 8.104, 7.515], [10.054, 5.91, 11.51], [7.098, 3.296, 5.898], [4.581, 2.198, 6.159], [8.854, 0.055, 7.325], [1.532, 4.15, 11.669], [5.279, 1.181, 12.785], [1.863, 7.658, 7.616], [7.511, 5.939, 12.006], [4.656, 5.83, 12.013], [4.408, 10.494, 13.466], [8.114, 7.74, 5.247], [9.191, 1.567, 24.796], [6.875, 1.589, 19.413], [8.075, 5.203, 21.148], [6.382, 1.565, 24.846], [9.192, 5.069, 24.794], [0.129, 8.587, 21.042], [1.452, 3.316, 23.035], [3.947, 8.566, 24.797], [5.317, 8.599, 20.981], [0.429, 6.92, 19.156], [1.617, 8.578, 19.643], [10.486, 10.314, 24.423], [8.216, 3.365, 19.284], [4.343, 3.294, 20.76], [3.942, 1.572, 24.792], [0.094, 5.125, 20.919], [7.819, 1.566, 23.323], [5.397, 1.571, 20.979], [3.983, 6.815, 22.838], [5.803, 6.786, 19.326], [9.198, 8.568, 24.797], [2.846, 4.883, 20.946], [9.256, 7.453, 16.61], [3.939, 5.069, 24.798], [6.381, 5.065, 24.848], [3.977, 3.323, 22.837], [6.849, 5.022, 19.536], [5.236, 6.816, 24.423], [6.761, 8.714, 19.476], [2.571, 5.067, 23.321], [9.596, 3.29, 20.705], [9.517, 6.859, 20.733], [4.32, 6.813, 20.718], [6.702, 3.316, 23.034], [10.489, 6.816, 24.419], [5.39, 5.036, 21.07], [8.129, 10.332, 19.228], [8.125, 1.562, 21.166], [0.705, 3.297, 19.309], [9.228, 3.315, 22.84], [1.536, 5.248, 19.405], [1.56, 1.418, 19.48], [7.819, 5.066, 23.323], [4.259, 10.339, 20.709], [9.231, 10.315, 22.839], [1.132, 5.067, 24.844], [8.07, 8.516, 21.126], [9.455, 10.316, 20.702], [1.132, 1.565, 24.85], [6.388, 8.568, 24.849], [6.705, 10.315, 23.031], [5.232, 3.316, 24.421], [7.067, 8.261, 17.466], [5.628, 10.354, 19.191], [6.707, 6.818, 23.036], [5.239, 10.314, 24.421], [1.455, 10.317, 23.035], [3.982, 10.313, 22.84], [0.388, 10.247, 19.084], [9.232, 6.818, 22.837], [2.915, 6.919, 19.27], [2.574, 8.567, 23.323], [2.568, 1.567, 23.324], [2.836, 1.664, 21.068], [0.139, 1.488, 20.946], [1.458, 6.818, 23.029], [2.862, 10.231, 19.244], [10.482, 3.315, 24.423], [1.2, 0.918, 15.477], [7.824, 8.566, 23.324], [1.139, 8.565, 24.846], [2.825, 8.58, 21.243], [7.598, 0.379, 15.318], [3.985, 7.473, 13.706], [3.574, 0.731, 14.689], [7.356, 5.705, 17.183], [6.072, 4.74, 15.37], [3.121, 2.511, 18.359], [3.635, 5.023, 14.145], [5.568, 8.019, 13.666], [7.389, 2.913, 15.334], [6.271, 7.037, 14.572], [3.166, 3.541, 17.206], [6.796, 1.656, 17.382], [2.172, 4.651, 17.495], [2.336, 1.64, 14.889], [2.757, 2.819, 15.829], [9.216, 1.602, 16.64], [3.578, 6.091, 13.12], [8.054, 7.083, 17.422], [9.669, 9.958, 15.705], [2.207, 2.328, 13.489], [6.024, 8.22, 12.281], [5.683, 3.383, 19.244], [7.754, 1.66, 16.17], [5.282, 9.418, 14.335], [8.345, 6.862, 19.011], [4.536, 4.08, 16.922]]}, "structure_after_r2SCAN": {"cell_angstrom": [10.5, 10.5, 30.0], "elements": "Si O Si O O O O O O Si O O Si O O O Si O O O Si O O O Si O O O O O Si O Si Si Si Si Si Si O O O O O Si Si O O O Si O O Si O Si Si O O Si O Si O O O O Si O O O O O Si O O Hf O O O O O O O O Hf Hf O Hf O O Hf O O O O O O O O O Hf Hf Hf Hf Hf Hf Hf O Hf O O O O O Hf Hf Hf Hf O O O Hf O O O Hf O O O Hf O O O O O Hf Hf O O O O Hf O Hf O O O O O O Pr O O P O O P O O P O O P P Pr O O O P O O O", "tags": "00101001100001000111111100000101000011100011011011010110011001000110111021122122111211212121211222121211122111121121221122221122221212211212122111111111111111111111111111", "positions_angstrom": [[4.132, 8.754, 5.851], [2.688, 8.373, 5.15], [10.315, 9.504, 12.066], [7.721, 10.191, 6.213], [9.225, 8.278, 11.993], [3.812, 10.216, 6.459], [1.936, 1.716, 5.97], [3.947, 2.852, 10.118], [3.456, 9.679, 12.461], [5.612, 3.394, 6.563], [0.353, 2.418, 8.06], [10.269, 0.332, 6.566], [8.254, 7.881, 8.387], [9.262, 2.737, 10.254], [8.756, 3.938, 7.822], [3.432, 5.638, 8.27], [9.342, 2.672, 8.653], [1.76, 1.778, 10.795], [2.268, 6.457, 12.345], [6.321, 2.168, 10.481], [2.818, 9.255, 10.979], [6.01, 4.735, 10.153], [7.904, 1.734, 12.385], [1.461, 6.074, 9.804], [0.407, 1.832, 6.521], [3.043, 1.366, 8.239], [9.001, 9.326, 8.37], [4.945, 4.82, 6.14], [0.233, 7.231, 5.471], [1.219, 9.123, 11.252], [9.237, 6.753, 5.909], [3.178, 7.972, 9.969], [8.638, 3.799, 6.195], [2.546, 6.866, 8.894], [3.883, 5.871, 6.715], [1.753, 7.31, 5.997], [1.161, 5.689, 11.33], [6.412, 2.179, 12.102], [3.466, 10.509, 10.18], [9.83, 2.774, 5.694], [2.514, 5.866, 5.819], [5.71, 3.415, 8.167], [10.372, 2.35, 12.55], [1.365, 2.656, 12.096], [7.04, 8.724, 5.993], [6.158, 3.774, 12.588], [10.534, 9.906, 13.578], [8.46, 1.379, 8.175], [5.454, 3.286, 9.704], [9.669, 0.217, 11.152], [4.424, 7.41, 6.739], [8.746, 6.898, 11.339], [5.634, 8.903, 5.189], [6.175, 5.173, 11.671], [9.271, 1.717, 11.55], [9.16, 6.843, 7.532], [8.917, 5.226, 5.482], [3.046, 1.518, 9.829], [8.184, 7.229, 9.849], [3.354, 1.25, 6.671], [6.888, 8.104, 7.515], [10.087, 5.956, 11.522], [7.098, 3.296, 5.898], [4.581, 2.198, 6.159], [8.854, 0.055, 7.325], [1.55, 4.18, 11.686], [5.308, 1.198, 12.746], [1.863, 7.658, 7.616], [7.543, 5.961, 11.981], [4.708, 5.881, 11.898], [4.467, 10.492, 13.426], [8.114, 7.74, 5.247], [9.166, 2.037, 24.189], [6.854, 2.061, 18.823], [8.062, 5.69, 20.574], [6.357, 2.035, 24.239], [9.167, 5.539, 24.187], [0.123, 9.058, 20.449], [1.427, 3.786, 22.428], [3.922, 9.036, 24.19], [5.298, 9.082, 20.354], [0.405, 7.379, 18.561], [1.604, 9.034, 19.044], [10.461, 10.784, 23.816], [8.224, 3.861, 18.718], [4.28, 3.742, 20.13], [3.917, 2.042, 24.185], [0.079, 5.591, 20.32], [7.794, 2.037, 22.716], [5.362, 2.032, 20.377], [3.958, 7.285, 22.23], [5.775, 7.257, 18.733], [9.173, 9.038, 24.19], [2.804, 5.38, 20.365], [9.283, 7.743, 16.093], [3.914, 5.539, 24.191], [6.356, 5.535, 24.24], [3.952, 3.793, 22.23], [6.83, 5.486, 18.992], [5.211, 7.286, 23.816], [6.725, 9.172, 18.862], [2.546, 5.537, 22.714], [9.586, 3.752, 20.114], [9.516, 7.328, 20.158], [4.288, 7.277, 20.112], [6.677, 3.786, 22.426], [10.464, 7.286, 23.812], [5.334, 5.5, 20.462], [8.107, 10.766, 18.567], [8.096, 2.001, 20.535], [0.671, 3.747, 18.737], [9.203, 3.785, 22.232], [1.507, 5.704, 18.819], [1.496, 1.871, 18.904], [7.794, 5.536, 22.716], [4.232, 10.818, 20.098], [9.206, 10.785, 22.232], [1.107, 5.537, 24.237], [8.045, 9.006, 20.516], [9.408, 10.745, 20.08], [1.107, 2.035, 24.243], [6.363, 9.038, 24.242], [6.68, 10.785, 22.424], [5.206, 3.786, 23.814], [7.09, 8.641, 16.835], [5.61, 10.842, 18.557], [6.682, 7.288, 22.429], [5.214, 10.784, 23.814], [1.43, 10.787, 22.428], [3.957, 10.783, 22.233], [0.334, 10.651, 18.43], [9.207, 7.288, 22.23], [2.889, 7.371, 18.655], [2.549, 9.037, 22.716], [2.543, 2.037, 22.717], [2.782, 2.089, 20.504], [0.104, 1.905, 20.336], [1.433, 7.288, 22.422], [2.824, 10.719, 18.638], [10.457, 3.785, 23.816], [1.344, 1.086, 15.554], [7.798, 9.036, 22.717], [1.113, 9.035, 24.239], [2.815, 9.045, 20.627], [7.842, 0.78, 15.054], [4.06, 7.462, 13.653], [3.658, 0.741, 14.662], [7.403, 6.04, 16.77], [6.298, 4.76, 15.109], [3.203, 3.19, 18.162], [3.693, 4.979, 13.974], [5.624, 8.034, 13.535], [8.004, 3.319, 14.795], [6.386, 7.035, 14.363], [3.233, 4.01, 16.829], [6.842, 2.412, 16.74], [2.114, 5.022, 16.887], [2.472, 1.713, 14.844], [3.012, 2.922, 15.681], [9.369, 1.983, 16.524], [3.638, 6.104, 13.024], [8.055, 7.452, 16.892], [9.768, 10.238, 15.709], [2.275, 2.3, 13.419], [6.018, 8.285, 12.14], [5.726, 3.827, 18.706], [8.051, 2.129, 15.771], [5.37, 9.412, 14.263], [8.32, 7.378, 18.478], [4.563, 4.613, 16.573]]}, "notes_on_the_results": {"known_limit": "Where our DFT code holds a lanthanide's 4f shell in the core, it uses pslibrary's PAW files with an added f projector. That projector was set by agreement with VASP, so a repeat in VASP isn't wholly independent. "}, "run_times": ["melt and quench of 2 cells with the learned potential PET-MAD, 64 runs (170 atoms): 2,153 to 7,219 s each on 4 vCPUs (AMD EPYC, Intel Xeon).", "r²SCAN relaxation in our DFT code, 128 runs (170 atoms): 154 to 1,458 s each on 16 vCPUs (AMD EPYC, Intel Xeon).", "HSE06 single point in our DFT code, 4 runs (170 atoms): 589 to 889 s each on 16 vCPUs (AMD EPYC, Intel Xeon)."]}